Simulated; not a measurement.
{"material": "amorphous SiO₂/largely crystalline HfO₂ with an oxide layer of 75% Pr and 25% Ba", "family": "dipole layers between amorphous silica and largely crystalline hafnia", "design": {"dopant": "Ba", "codopant": "Pr", "share": 75}, "added_cations_1e14_per_cm2": {"Ba": 1.81, "Pr": 5.44}, "method": "Learned potentials made this structure. NEP89 quenched the two films, and PET-MAD relaxed them, and then, with every mass set to 25 u, melted the middle of the stack at 5000 K, held it at 3200 K for 4.5 ps, cooled it to 1400 K in 9 ps and then to 100 K, and relaxed it. r²SCAN in our DFT code at 500 eV (PAW, Γ point, dipole correction) then relaxed it for up to 12 steps, towards 0.12 eV/Å. Atoms tagged 0 stayed where the potentials put them, and those tagged 2 moved as one body. The undoped stacks' and crystalline oxides' values were calculated beforehand in our DFT code, with the same PAW files. A threshold shift is the vacuum step of a blank, which is the same stack with a layer of HfO₂, less this stack's. The learned potential is poor for open 4f shells, so it melted La in place of Pr, and only the DFT relaxation tells the two apart. There Pr is trivalent, with its 4f electrons held in the core, so their levels are left out of the gap.", "check_against_measurements": "This method missed its check: for six elements, differences between mean shifts were 0.32 V off, where 0.25 was allowed and predicting no change gives 0.44. That supports a large change's direction, and not its size. The other quantities are unchecked. No measured shift was compared for Ba. No measured shift was compared for Pr.", "limits": "There is no silicon channel, gate metal or fixed charge, and the layer was put at the interface by hand. The potentials have no explicit long-range electrostatics. PET-MAD's energies favour large dipoles more than r²SCAN's do, so it probably exaggerates differences between layers. The slab's free faces can set its gap. The melt's height is fixed by an assumed volume for each oxide, which the added thickness mostly repeats.", "note": "This is one small glass. Its step scatters from glass to glass by 0.6 to 1.2 V, depending on the layer, so only the mean of many is a prediction. A state's shares are as our DFT code divides it among the atoms, and another division would give other shares.", "caution": "Some of these results are doubtful; see the notes after them.", "zero_of_the_shifts": "The blank only adds HfO₂ to HfO₂, which should shift nothing, yet its vacuum step lies 0.26 ± 0.05 V from that of the stack with no layer, for an unknown cause. So the zero of these shifts is unsure by about that much, and those from the blank were mostly more negative than the measured ones.", "threshold_shift_of_all_cells_V": {"mean": -0.905, "standard_error": 0.081, "cells": 128, "mean_from_the_stack_with_no_layer": -0.641}, "r2SCAN": {"vacuum_step_hafnia_less_silica_eV": -1.208, "slab_gap_eV": 3.872, "highest_filled_state_shares": {"O": 0.96, "Si": 0.0, "Hf": 0.01, "Pr": 0.02, "Ba": 0.0}, "lowest_empty_state_shares": {"O": 0.44, "Si": 0.0, "Hf": 0.55, "Pr": 0.0, "Ba": 0.0}, "threshold_shift_V": 0.24, "largest_force_left_eV_per_angstrom": 0.117, "dopants": {"Ba": {"effective_coordination_number": 5.94, "oxygen_bond_angstrom": 2.739, "share_of_its_oxygens_on_Si": 0.38, "share_of_its_oxygens_on_Hf": 0.77}, "Pr": {"effective_coordination_number": 5.43, "oxygen_bond_angstrom": 2.427, "share_of_its_oxygens_on_Si": 0.48, "share_of_its_oxygens_on_Hf": 0.66}}, "Si_O_Si_bridges": 40, "oxygens_on_one_Si": 16, "O_O_bonds": 0}, "structure_from_the_learned_potentials": {"cell_angstrom": [10.5, 10.5, 30.0], "elements": "O O O Si O O Si O O Si Si Si O O Si Si O Si O Si O Si Si Si O O Si O Si O O O Si Si O O Si O O Si O O Si O O O O O O O O O O Si O Si Si O O Si O O O O O O O O Si O O O O Hf Hf O O O O O O O O Hf Hf O O Hf O O O Hf O O O O Hf Hf O O O O Hf O Hf O O O Hf O Hf Hf O O O O O Hf Hf Hf O O O Hf Hf O O Hf O Hf O O O Hf O Hf O O O O Hf O Hf O O Pr Ba O O O O O O Pr O Pr O Pr Pr Pr Ba O O", "tags": "0110111100111100010000100000110111010111101111010000110011100111100010102121122122212112121111111122221112222122121112211221221112222211211222111111111111111111111", "positions_angstrom": [[9.99, 1.163, 5.568], [5.429, 9.591, 10.8], [2.798, 1.304, 14.418], [6.334, 0.602, 7.357], [10.024, 8.296, 9.543], [0.02, 3.527, 16.879], [6.488, 1.567, 15.443], [9.73, 8.256, 12.211], [8.33, 4.993, 8.06], [7.31, 4.896, 9.324], [1.104, 2.874, 9.014], [4.327, 8.728, 9.981], [7.855, 9.751, 11.213], [0.459, 3.612, 10.302], [10.016, 8.405, 7.948], [2.273, 7.023, 7.178], [2.165, 5.665, 6.28], [9.906, 8.726, 15.775], [5.89, 4.426, 8.644], [10.462, 2.546, 6.357], [2.137, 4.033, 8.349], [7.879, 7.685, 6.134], [4.624, 6.459, 14.43], [8.198, 4.75, 6.443], [9.816, 9.944, 7.447], [5.176, 10.099, 6.805], [4.969, 8.501, 7.027], [7.59, 0.715, 6.339], [5.363, 3.615, 13.385], [7.197, 6.213, 10.227], [8.616, 7.689, 7.572], [4.567, 4.992, 13.712], [1.166, 4.242, 11.646], [0.218, 8.508, 10.976], [2.608, 6.528, 8.703], [7.922, 3.672, 10.195], [9.007, 10.452, 6.122], [0.222, 5.104, 12.601], [3.967, 7.367, 10.802], [6.739, 0.028, 10.352], [2.907, 0.655, 11.897], [3.49, 7.952, 6.583], [7.498, 2.777, 11.454], [8.894, 7.775, 14.886], [6.553, 1.541, 10.891], [4.331, 2.606, 12.695], [8.546, 9.016, 5.371], [6.77, 0.509, 14.244], [6.987, 0.029, 8.722], [0.841, 7.789, 7.227], [8.214, 6.169, 5.6], [1.482, 3.083, 5.996], [1.45, 7.486, 10.989], [2.884, 1.923, 12.95], [6.249, 7.796, 6.29], [5.566, 3.624, 7.245], [2.6, 6.559, 10.343], [8.72, 2.17, 12.279], [1.913, 1.562, 9.579], [2.477, 4.132, 6.764], [10.492, 2.224, 7.939], [6.6, 3.809, 12.379], [3.017, 9.664, 9.74], [0.728, 10.081, 11.027], [5.927, 7.267, 13.854], [5.664, 2.043, 7.558], [4.088, 3.887, 6.617], [4.992, 8.235, 8.616], [2.126, 0.279, 10.529], [6.736, 4.058, 6.196], [2.448, 5.119, 11.053], [9.41, 3.754, 6.013], [3.66, 0.449, 22.616], [9.482, 1.965, 20.39], [2.248, 5.706, 23.1], [3.072, 9.428, 16.277], [2.434, 3.95, 18.753], [8.869, 2.207, 24.58], [8.871, 9.203, 24.581], [7.449, 5.54, 20.913], [1.133, 0.456, 22.815], [6.384, 3.957, 22.816], [0.811, 9.207, 24.627], [0.914, 5.006, 18.0], [10.164, 0.455, 24.208], [0.576, 1.073, 19.678], [7.292, 7.405, 18.823], [2.249, 9.205, 23.101], [0.186, 5.5, 20.017], [8.87, 5.707, 24.582], [4.144, 7.978, 18.249], [6.635, 3.89, 19.953], [9.1, 8.981, 17.195], [2.021, 9.093, 20.882], [2.532, 5.829, 20.991], [2.493, 2.271, 21.039], [8.85, 6.141, 19.607], [4.601, 9.91, 17.708], [8.912, 7.45, 22.623], [3.619, 9.203, 24.574], [8.912, 0.451, 22.624], [0.81, 2.206, 24.628], [2.81, 7.428, 16.634], [6.475, 10.152, 18.533], [8.493, 3.808, 16.992], [6.385, 0.458, 22.815], [3.659, 3.953, 22.617], [1.131, 3.956, 22.812], [4.912, 7.456, 24.202], [8.31, 4.997, 15.439], [7.5, 9.207, 23.108], [2.247, 2.207, 23.1], [7.388, 2.221, 21.044], [6.058, 2.206, 24.629], [5.012, 5.169, 20.015], [7.098, 9.249, 20.939], [8.448, 0.604, 19.549], [4.912, 0.455, 24.201], [10.164, 3.955, 24.206], [8.306, 9.174, 19.009], [5.089, 2.539, 19.932], [1.134, 7.455, 22.814], [6.385, 7.457, 22.817], [3.445, 3.996, 20.477], [4.912, 3.955, 24.201], [6.059, 5.705, 24.629], [6.748, 4.33, 17.999], [6.248, 0.526, 20.369], [5.214, 1.074, 16.349], [7.499, 2.207, 23.107], [3.617, 2.204, 24.571], [3.619, 5.707, 24.572], [0.812, 5.704, 24.627], [10.164, 7.455, 24.206], [4.492, 10.088, 20.1], [1.219, 7.284, 20.32], [3.661, 7.451, 22.616], [7.795, 2.049, 16.269], [8.837, 3.507, 19.294], [8.909, 3.954, 22.624], [7.5, 5.706, 23.109], [6.059, 9.208, 24.628], [2.5, 0.476, 20.172], [9.744, 7.963, 19.909], [5.688, 8.944, 16.157], [7.048, 7.114, 16.356], [1.2, 1.098, 16.564], [5.866, 3.0, 14.805], [9.371, 5.755, 17.716], [1.683, 7.019, 18.428], [0.772, 7.858, 15.93], [3.331, 7.437, 14.434], [1.73, 2.977, 12.532], [10.425, 5.782, 14.743], [4.734, 6.184, 16.064], [5.185, 7.54, 20.364], [10.158, 10.16, 15.082], [8.943, 0.158, 13.157], [7.502, 7.461, 11.954], [4.474, 9.75, 14.429], [4.34, 3.68, 16.954], [1.923, 5.503, 16.324], [3.045, 0.685, 18.297]]}, "structure_after_r2SCAN": {"cell_angstrom": [10.5, 10.5, 30.0], "elements": "O O O Si O O Si O O Si Si Si O O Si Si O Si O Si O Si Si Si O O Si O Si O O O Si Si O O Si O O Si O O Si O O O O O O O O O O Si O Si Si O O Si O O O O O O O O Si O O O O Hf Hf O O O O O O O O Hf Hf O O Hf O O O Hf O O O O Hf Hf O O O O Hf O Hf O O O Hf O Hf Hf O O O O O Hf Hf Hf O O O Hf Hf O O Hf O Hf O O O Hf O Hf O O O O Hf O Hf O O Pr Ba O O O O O O Pr O Pr O Pr Pr Pr Ba O O", "tags": "0110111100111100010000100000110111010111101111010000110011100111100010102121122122212112121111111122221112222122121112211221221112222211211222111111111111111111111", "positions_angstrom": [[9.99, 1.163, 5.568], [5.362, 9.719, 10.784], [3.118, 1.472, 14.297], [6.334, 0.602, 7.357], [10.071, 8.291, 9.542], [0.274, 3.79, 16.528], [6.694, 1.718, 15.188], [9.912, 8.343, 12.216], [8.33, 4.993, 8.06], [7.31, 4.896, 9.324], [1.116, 2.876, 8.994], [4.349, 8.749, 9.979], [7.834, 9.562, 11.164], [0.487, 3.593, 10.294], [10.016, 8.405, 7.948], [2.273, 7.023, 7.178], [2.165, 5.665, 6.28], [10.182, 8.911, 15.502], [5.89, 4.426, 8.644], [10.462, 2.546, 6.357], [2.137, 4.033, 8.349], [7.879, 7.685, 6.134], [4.87, 6.587, 14.216], [8.198, 4.75, 6.443], [9.816, 9.944, 7.447], [5.176, 10.099, 6.805], [4.969, 8.501, 7.027], [7.59, 0.715, 6.339], [5.48, 3.741, 13.146], [7.209, 6.188, 10.231], [8.616, 7.689, 7.572], [4.729, 5.141, 13.474], [1.189, 4.281, 11.602], [0.333, 8.56, 10.935], [2.608, 6.528, 8.703], [7.99, 3.61, 10.046], [9.007, 10.452, 6.122], [0.224, 5.2, 12.476], [4.027, 7.379, 10.792], [6.775, -0.028, 10.354], [2.965, 0.752, 11.816], [3.49, 7.952, 6.583], [7.678, 2.788, 11.373], [9.092, 7.917, 14.772], [6.762, 1.471, 10.965], [4.413, 2.793, 12.414], [8.546, 9.016, 5.371], [6.953, 0.631, 14.017], [6.987, 0.029, 8.722], [0.841, 7.789, 7.227], [8.214, 6.169, 5.6], [1.482, 3.083, 5.996], [1.546, 7.534, 10.975], [3.024, 2.059, 12.817], [6.249, 7.796, 6.29], [5.566, 3.624, 7.245], [2.666, 6.572, 10.333], [8.948, 2.29, 12.187], [1.978, 1.582, 9.492], [2.477, 4.132, 6.764], [10.492, 2.224, 7.939], [6.77, 3.882, 12.214], [3.025, 9.659, 9.699], [0.778, 10.15, 10.954], [6.234, 7.316, 13.694], [5.664, 2.043, 7.558], [4.088, 3.887, 6.617], [4.992, 8.235, 8.616], [2.188, 0.323, 10.463], [6.736, 4.058, 6.196], [2.489, 5.132, 11.024], [9.41, 3.754, 6.013], [4.02, 0.738, 22.294], [9.791, 2.237, 20.092], [2.608, 5.994, 22.779], [3.307, 9.619, 16.07], [2.711, 4.203, 18.478], [9.228, 2.496, 24.258], [9.23, 9.492, 24.26], [7.788, 5.825, 20.6], [1.492, 0.745, 22.494], [6.744, 4.246, 22.494], [1.171, 9.496, 24.306], [1.181, 5.23, 17.727], [10.524, 0.744, 23.886], [0.89, 1.36, 19.395], [7.596, 7.693, 18.518], [2.609, 9.494, 22.779], [0.478, 5.773, 19.729], [9.229, 5.996, 24.261], [4.427, 8.165, 18.027], [6.948, 4.177, 19.63], [9.539, 9.316, 16.96], [2.339, 9.372, 20.562], [2.842, 6.106, 20.675], [2.849, 2.556, 20.727], [9.164, 6.436, 19.278], [4.886, 10.099, 17.452], [9.272, 7.739, 22.301], [3.978, 9.492, 24.252], [9.272, 0.74, 22.303], [1.17, 2.496, 24.307], [3.093, 7.626, 16.388], [6.789, 10.404, 18.23], [8.744, 3.989, 16.688], [6.744, 0.747, 22.493], [4.019, 4.242, 22.296], [1.491, 4.244, 22.491], [5.272, 7.744, 23.881], [8.488, 5.173, 15.165], [7.86, 9.496, 22.786], [2.607, 2.496, 22.778], [7.704, 2.512, 20.729], [6.418, 2.495, 24.307], [5.344, 5.451, 19.745], [7.43, 9.529, 20.633], [8.756, 0.887, 19.243], [5.271, 0.744, 23.879], [10.524, 4.244, 23.885], [8.627, 9.461, 18.698], [5.421, 2.818, 19.562], [1.494, 7.744, 22.493], [6.745, 7.746, 22.496], [3.755, 4.3, 20.171], [5.272, 4.244, 23.88], [6.419, 5.994, 24.308], [7.045, 4.659, 17.687], [6.574, 0.808, 20.041], [5.458, 1.209, 16.117], [7.859, 2.496, 22.786], [3.977, 2.493, 24.249], [3.979, 5.996, 24.25], [1.172, 5.994, 24.305], [10.524, 7.744, 23.885], [4.82, 10.35, 19.792], [1.521, 7.57, 20.015], [4.021, 7.74, 22.294], [7.995, 2.248, 15.993], [9.141, 3.749, 18.95], [9.269, 4.243, 22.303], [7.859, 5.995, 22.788], [6.418, 9.497, 24.307], [2.833, 0.759, 19.874], [10.065, 8.244, 19.603], [5.91, 9.074, 15.926], [7.247, 7.185, 16.164], [1.398, 1.227, 16.316], [5.988, 3.106, 14.555], [9.659, 6.0, 17.394], [1.947, 7.25, 18.127], [1.049, 8.042, 15.613], [3.64, 7.639, 14.191], [1.787, 3.064, 12.538], [10.655, 5.953, 14.622], [4.966, 6.296, 15.838], [5.56, 7.822, 20.084], [10.413, 10.305, 14.716], [9.051, 0.196, 12.916], [7.845, 7.282, 12.005], [4.691, 9.922, 14.197], [4.556, 3.754, 16.708], [2.176, 5.704, 16.049], [3.338, 0.954, 18.006]]}, "notes_on_the_results": {"known_limit": "Where our DFT code holds a lanthanide's 4f shell in the core, it uses pslibrary's PAW files with an added f projector. That projector was set by agreement with VASP, so a repeat in VASP isn't wholly independent. "}, "run_times": ["melt and quench of 2 cells with the learned potential PET-MAD, 64 runs (163 atoms): 4,009 to 5,451 s each on 4 vCPUs (AMD EPYC).", "r²SCAN relaxation in our DFT code, 128 runs (163 atoms): 138 to 1,197 s each on 16 vCPUs (AMD EPYC, Intel Xeon).", "HSE06 single point in our DFT code, 4 runs (163 atoms): 580 to 788 s each on 16 vCPUs (AMD EPYC)."]}